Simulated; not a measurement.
{"formula": "C14H16O5", "space_group": "P-1", "property": "Bader charges", "method": {"name": "r²SCAN+rVV10, with Bader's analysis of the density", "program": "our DFT code", "known_error": "In our tests on over 100 crystals, our DFT code's and VASP's mean charges of an element differed by 0.01 e in the median, and by about 0.3 e at most, in perchlorates, where our DFT code's match a calculation with all the electrons."}, "notes": ["Sites are numbered by element in the order of the structure's list, and are given only where an element's atoms differ by 0.05 e or more.", "A Bader charge is not an oxidation state: in a salt it's usually smaller, and in an alloy it also counts how the atoms share the space.", "Our own script averages the atoms' charges, and gives any maximum of the density on a bond between two like atoms of a non-metal or metalloid to those atoms.", "The remaining notes are on the crystal's structure and ground state.", "In a crystal of molecules, the gap in r²SCAN+rVV10 was typically 35 to 45% narrower than by G₀W₀ in our tests."], "values": {"mean_charges_e": {"C": 0.28, "H": 0.12, "O": -1.19}, "charges_of_unlike_sites_e": {"C1": 1.68, "C2": 1.0, "C3": -0.04, "C4": -0.03, "C5": -0.03, "C6": -0.03, "C7": 0.39, "C8": 0.54, "C9": 0.0, "C10": -0.05, "C11": 0.01, "C12": -0.04, "C13": 0.0, "C14": 0.56, "H1": 0.09, "H2": 0.03, "H3": 0.05, "H4": 0.64, "H5": 0.06, "H6": 0.07, "H7": 0.08, "H8": 0.03, "H9": 0.09, "H10": 0.02, "H11": 0.03, "H12": 0.05, "H13": 0.07, "H14": 0.05, "H15": 0.04, "H16": 0.61, "O1": -1.16, "O2": -1.25, "O3": -1.18, "O4": -1.2, "O5": -1.18}, "mean_basin_volumes_Å3": {"C": 8.8, "H": 5.8, "O": 15.6}}, "structure": {"cell": {"a": 6.379, "b": 9.649, "c": 10.888, "alpha": 69.45, "beta": 84.65, "gamma": 72.94}, "sites": [["C", "2i", 0.0242, 0.253, 0.3768], ["C", "2i", 0.0473, 0.2294, 0.1049], ["C", "2i", 0.0717, 0.1994, 0.9789], ["C", "2i", 0.1018, 0.13, 0.7485], ["C", "2i", 0.1024, 0.8279, 0.196], ["C", "2i", 0.1169, 0.7941, 0.0814], ["C", "2i", 0.2116, 0.5313, 0.583], ["C", "2i", 0.2376, 0.1848, 0.3165], ["C", "2i", 0.2438, 0.237, 0.1666], ["C", "2i", 0.2753, 0.1612, 0.9205], ["C", "2i", 0.2762, 0.4002, 0.1228], ["C", "2i", 0.2898, 0.126, 0.8063], ["C", "2i", 0.3978, 0.4014, 0.2389], ["C", "2i", 0.422, 0.2437, 0.3459], ["H", "2i", 0.1133, 0.1026, 0.6594], ["H", "2i", 0.1169, 0.4863, 0.1063], ["H", "2i", 0.1533, 0.5663, 0.4827], ["H", "2i", 0.1638, 0.9961, 0.427], ["H", "2i", 0.2485, 0.8226, 0.2431], ["H", "2i", 0.2733, 0.7619, 0.0356], ["H", "2i", 0.2477, 0.4073, 0.6289], ["H", "2i", 0.3014, 0.4911, 0.2767], ["H", "2i", 0.3534, 0.5723, 0.5827], ["H", "2i", 0.3664, 0.4243, 0.0311], ["H", "2i", 0.3934, 0.159, 0.145], ["H", "2i", 0.4238, 0.1564, 0.9645], ["H", "2i", 0.4477, 0.0957, 0.7614], ["H", "2i", 0.4233, 0.8376, 0.6669], ["H", "2i", 0.4417, 0.5798, 0.7893], ["H", "2i", 0.5016, 0.1522, 0.5305], ["O", "2i", 0.0361, 0.5952, 0.6593], ["O", "2i", 0.0691, 0.8287, 0.5394], ["O", "2i", 0.1308, 0.7512, 0.8414], ["O", "2i", 0.2858, 0.0225, 0.3718], ["O", "2i", 0.4111, 0.2503, 0.4738]], "relaxed_in": "r²SCAN+rVV10", "starting_structure": "a measured one from the Crystallography Open Database"}, "ground_state": {"method": "r²SCAN+rVV10", "program": "our DFT code", "energy_above_hull_meV_per_atom": 194, "magnetic_order": "none"}, "notes_on_the_results": {"notes": ["The remaining notes are on the crystal's structure and ground state.", "Its volume ends 6% smaller than in the measured structure from which it began. The calculation leaves out thermal and zero-point expansion."]}, "run_times": {"this_property": ["Our DFT code, r²SCAN+rVV10 single point with Bader charges (70 atoms, 72 k-points): 39 s on 16 vCPUs (AMD EPYC)."]}}